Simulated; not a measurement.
{"formula": "Cr3CoP4", "space_group": "Pm", "property": "relaxed structure and formation energy", "method": {"name": "r²SCAN", "program": "dft", "known_error": "On magnetic metals in our tests, it missed measured formation enthalpies by 0.08 eV per atom and volumes by 2% on average. Its competing phases and elements may have used any of our builds. Put on one zero, their energies agreed within 0.13 meV per atom in nine of ten, but about one magnetic run in fifty ended in another state."}, "notes": ["A learned potential took the relaxation's first steps, and DFT finished it. No distortion of lower symmetry was looked for, except any that an order of spins or orbitals brings, so the crystal may be unstable against one.", "The hull is built from a list of measured and predicted phases of these elements, in the same method. Most of those were relaxed by a learned potential and then loosely by DFT, which in a few left the potential's cell as it was.", "In our tests the cohesive energies of 22 transition metals missed by 0.4 eV per atom on average, and a compound carries its elements' errors in proportion.", "The states at the Fermi level are averaged over about 0.1 eV.", "A label such as Cr1 counts that element's sites, in the structure's order.", "Our list of phases has no other structure of this formula, so none was compared.", "r²SCAN puts the magnetic metals Cr, Fe and Co too low in energy beside many of their compounds, so one that has been made can seem unstable, most of all where that element is among its competing phases. In our tests, the formation energies of CoSb, Co₂P, Zr₂Co, HfCo₂, FeGe, FeSi and Cr₃Si lay about 0.1 to 0.2 eV per atom above measured ones, but those of Pt's alloys with Cr or Fe (CrPt₃, FePt, FePt₃ and Fe₃Pt) lay about as far below.", "r²SCAN can give a metal moments that are too large, or that the real one lacks, and can choose the wrong order."], "caution": "Some of these results are doubtful; see the notes after them.", "structure": {"cell": {"a": 5.224, "b": 3.419, "c": 5.882, "beta": 90.32}, "sites": [["Cr", "1a", 0, 0, 0], ["Cr", "1a", 0.4988, 0, 0.9168], ["Cr", "1b", 0.0169, 0.5, 0.4073], ["Co", "1b", 0.5148, 0.5, 0.4956], ["P", "1a", 0.3215, 0, 0.2916], ["P", "1a", 0.7976, 0, 0.6227], ["P", "1b", 0.2005, 0.5, 0.7791], ["P", "1b", 0.6999, 0.5, 0.1328]], "relaxed_in": "r²SCAN", "before_relaxation": {"source": "a calculated one from the Open Quantum Materials Database", "space_group": "Pm", "cell": {"a": 5.272, "b": 3.079, "c": 5.917, "beta": 90.15}, "sites": [["Cr", "1a", 0, 0, 0], ["Cr", "1a", 0.4972, 0, 0.8968], ["Cr", "1b", 0.0131, 0.5, 0.3853], ["Co", "1b", 0.5102, 0.5, 0.4977], ["P", "1a", 0.3208, 0, 0.2669], ["P", "1a", 0.8122, 0, 0.625], ["P", "1b", 0.1882, 0.5, 0.7542], ["P", "1b", 0.6934, 0.5, 0.1305]]}}, "values": {"formation_energy_eV_per_atom": -0.504, "energy_above_hull_meV_per_atom": 54, "cohesive_energy_eV_per_atom": 4.1, "band_gap_eV": 0.0, "states_at_fermi_level_per_eV_per_atom": 0.43, "unenhanced_sommerfeld_coefficient_mJ_per_K2_per_mol_of_atoms": 1.0, "density_g_per_cm3": 5.36, "volume_Å3_per_atom": 13.13, "magnetic_order": "ferrimagnetic", "kind_of_order_is_decided_in_this_method": false, "net_moment_μB_per_formula_unit": 3.1, "dimensions_of_bonding": 3, "is_polar": true, "nearest_neighbours_Å": {"Cr–P": 2.31, "Co–P": 2.32}, "neighbours": {"Cr1": "6 P (3 at 2.39 and 3 at 2.45 Å) and 4 Cr (1 at 2.65, 1 at 2.66 and 2 at 2.94 Å) [CrP₆ octahedron, angles 72 to 103°]", "Cr2": "6 P at 2.34 to 2.45 Å and 2 Cr at 2.65 and 2.66 Å [CrP₆ octahedron, angles 71 to 100°]", "Cr3": "6 P at 2.31 to 2.44 Å, 2 Co at 2.65 and 2.68 Å and 2 Cr at 2.94 Å [CrP₆ octahedron, angles 73 to 106°]", "Co": "6 P (2 at 2.32, 2 at 2.35 and 2 at 2.38 Å) and 2 Cr at 2.65 and 2.68 Å [CoP₆ octahedron, angles 73 to 102°]", "P1": "2 Co at 2.32 Å, 4 Cr (1 at 2.39, 1 at 2.40 and 2 at 2.44 Å) and 2 P at 2.78 Å", "P2": "4 Cr (1 at 2.34, 2 at 2.42 and 1 at 2.45 Å) and 2 Co at 2.38 Å", "P3": "1 Co at 2.35 Å and 5 Cr (1 at 2.38, 2 at 2.39 and 2 at 2.45 Å)", "P4": "5 Cr (1 at 2.31, 2 at 2.37 and 2 at 2.45 Å), 1 Co at 2.35 Å and 2 P at 2.78 Å"}, "shortest_distances_of_other_pairs_Å": {"Co–Co": 3.42}, "lowest_mixture_of_other_formulas": [{"formula": "CrP", "space_group": "Pnma", "share_of_atoms": 0.625, "formation_energy_eV_per_atom": -0.571, "structure_is_from": "the Materials Project"}, {"formula": "CoP2", "space_group": "P2_1/c", "share_of_atoms": 0.188, "formation_energy_eV_per_atom": -0.519, "structure_is_from": "the Materials Project"}, {"formula": "CrCoP", "space_group": "Pnma", "share_of_atoms": 0.188, "formation_energy_eV_per_atom": -0.555, "structure_is_from": "the Materials Project"}], "energy_above_that_mixture_meV_per_atom": 54}, "notes_on_the_results": {"notes": ["Through its 6 P, Cr1 shares faces with 2 Cr, edges with 6 Cr, and corners with 4 Cr (Cr–P–Cr 127 to 128°) and 8 Co. Through its 6 P, Cr2 shares faces with 2 Cr, edges with 2 Cr and 4 Co, and corners with 12 Cr (Cr–P–Cr 121 to 135°). Through its 6 P, Cr3 shares faces with 2 Co, edges with 6 Cr, and corners with 8 Cr (Cr–P–Cr 121 to 135°) and 4 Co. Through its 6 P, Co shares faces with 2 Cr, edges with 4 Cr and 2 Co, and corners with 12 Cr.", "The formation energy is relative to antiferromagnetic bcc Cr, ferromagnetic fcc Co (lower in r²SCAN than its usual form) and black P (measured enthalpies usually start from red P or else from white P, which lies higher).", "The magnetic order is undecided, since the lowest states are too close to rank with confidence."]}, "run_times": {"relaxation_and_ground_state": ["The learned potential PET-OMat, first guess at the structure, which DFT may not use (8 atoms): 12 s on 4 vCPUs (AMD EPYC).", "r²SCAN single point, 2 runs (8 atoms): 12 s (90 k-points, spin-polarised) and 13 s (450 k-points, light settings) on 4 vCPUs (AMD EPYC).", "r²SCAN single point, 51 runs (spin-polarised): from 8 s (8 atoms, 480 k-points, light settings) to 57 s (16 atoms, 240 k-points, light settings) on 16 vCPUs (AMD EPYC), summing to 17 min.", "r²SCAN relaxation, 8 runs (spin-polarised): from 19 s (8 atoms, 360 k-points, 4 steps) to 62 s (16 atoms, 192 k-points, 7 steps) on 16 vCPUs (AMD EPYC), summing to 5.5 min.", "r²SCAN single point (8 atoms, 384 k-points, spin-polarised, light settings): 31 s on 16 vCPUs (AMD EPYC).", "r²SCAN single point with band energies (8 atoms, 840 k-points, bands at 547 k-points, spin-polarised): 34 s on 16 vCPUs (AMD EPYC).", "Together these used 6.3 vCPU-hours."]}}